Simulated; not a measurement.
{"formula": "NiPd5Au6", "space_group": "Immm", "property": "Bader charges", "method": {"name": "r²SCAN, with Bader's analysis of the density", "program": "our DFT code", "known_error": "In our tests on over 100 crystals, our DFT code's and VASP's mean charges of an element differed by 0.01 e in the median, and by about 0.3 e at most, in perchlorates, where our DFT code's match a calculation with all the electrons."}, "notes": ["Sites are numbered by element in the order of the structure's list, and are given only where an element's atoms differ by 0.05 e or more.", "A Bader charge is not an oxidation state: in a salt it's usually smaller, and in an alloy it also counts how the atoms share the space.", "Our own script averages the atoms' charges, and gives any maximum of the density on a bond between two like atoms of a non-metal or metalloid to those atoms.", "Electrons between the atoms, as in an electride, count as an atom's unless the density has a maximum there.", "The values leave out spin–orbit coupling.", "The remaining notes are on the crystal's structure and ground state.", "r²SCAN can give a metal moments that are too large, or that the real one lacks, and can choose the wrong order."], "caution": "The crystal's structure or ground state is in some doubt; see the notes after the results.", "values": {"mean_charges_e": {"Ni": 0.49, "Pd": 0.04, "Au": -0.11}, "charges_of_unlike_sites_e": {"Pd1": 0.06, "Pd2": 0.06, "Pd3": 0.01}, "mean_basin_volumes_Å3": {"Ni": 11.4, "Pd": 15.2, "Au": 17.3}}, "structure": {"cell": {"a": 4.001, "b": 7.896, "c": 12.089}, "sites": [["Ni", "2a", 0, 0, 0], ["Pd", "2d", 0.5, 0, 0.5], ["Pd", "4i", 0, 0, 0.3327], ["Pd", "4j", 0.5, 0, 0.1617], ["Au", "4h", 0, 0.253, 0.5], ["Au", "8l", 0, 0.2486, 0.1657]], "relaxed_in": "r²SCAN", "starting_structure": "a calculated one from the Alexandria database"}, "ground_state": {"method": "r²SCAN", "program": "our DFT code", "energy_above_hull_meV_per_atom": 42, "magnetic_order": "antiferromagnetic"}, "notes_on_the_results": {"notes": ["The remaining notes are on the crystal's structure and ground state.", "In its magnetic order, a distortion shifts atoms by up to 0.01 Å, which is averaged out in the structure that is given."]}, "run_times": {"this_property": ["Our DFT code, r²SCAN single point with Bader charges (24 atoms, 288 k-points, spin-polarised): 3.3 min on 16 vCPUs (AMD EPYC)."]}}